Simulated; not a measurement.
{"formula": "RbY3F10", "space_group": "Fm-3m", "property": "large polarons", "method": {"name": "r²SCAN, by Fröhlich's model and Feynman's solution of it, from the band masses, the Born charges and the vibrations at Γ", "program": "dft", "known_error": "In our tests on six simple semiconductors and halides, the electrons' coupling lay within 20% of the value that follows from measurements in five (listed by Devreese, arXiv:cond-mat/0004497) and was half of it in CuCl (whose measured phonon we took from memory), and holes, edges of d or f bands and compounds of Pb, Bi or Po weren't tested."}, "notes": ["Masses are in electron masses, at the polar phonons' energy from each band edge, and α is the Fröhlich coupling. The model leaves out short-range forces, which can trap a carrier whatever its α.", "The remaining notes are on the crystal's structure and ground state.", "The gap of a halide in r²SCAN is typically 25 to 35% too narrow, by our tests."], "caution": "Some of these results are doubtful; see the notes after them.", "structure": {"cell": {"a": 11.589}, "sites": [["Rb", "8c", 0.25, 0.25, 0.25], ["Y", "24e", 0.2599, 0, 0], ["F", "32f", 0.3893, 0.3893, 0.3893], ["F", "48h", 0, 0.1655, 0.1655]], "relaxed_in": "r²SCAN", "starting_structure": "a calculated one from the Materials Cloud three-dimensional crystals database, as copied in the data set Massive Atomic Diversity"}, "values": {"electron_frohlich_coupling": 5.53, "electron_polaron_binding_meV": null, "electron_polaron_mass_m_e": null, "hole_frohlich_coupling": 14.9, "hole_polaron_binding_meV": null, "hole_polaron_mass_m_e": null, "mean_longitudinal_polar_phonon_meV": 52}, "ground_state": {"method": "r²SCAN", "program": "dft", "energy_above_hull_meV_per_atom": 0, "magnetic_order": "none"}, "notes_on_the_results": {"notes": ["ε∞ is 2.38 and ε₀ is 8.31, and 1/ε∞ − 1/ε₀, as a mean over directions, is 0.300. The longitudinal polar modes that screen most lie between 32 and 67 meV.", "Electrons, at Γ: the conductivity mass is 1.2, and α uses ⟨√m⟩² = 1.2. Summed over the polar modes, α is 5.53, and with a mean phonon of 52 meV the length √(ħ/2mω) is 7.7 Å. The polaron is bound by 314 meV, and its mass is 6.4. The polaron's binding and mass count as no value, since so strongly coupled a carrier may well trap itself and hop, which a large polaron's model doesn't describe.", "Holes, at Γ: the conductivity mass is 9.9, and α uses ⟨√m⟩² = 9.0, over 3 bands. Summed over the polar modes, α is 14.93, and with a mean phonon of 52 meV the length √(ħ/2mω) is 2.9 Å. The polaron is bound by 1370 meV, and its mass is 9000. The bands' mixing, which is left out, would make the polaron heavier. By direction and band, the masses run from about 4.6 to 29 or more, so one mass stands for them only roughly. The polaron's binding and mass count as no value, since so strongly coupled a carrier may well trap itself and hop, which a large polaron's model doesn't describe."]}, "run_times": {"this_property": ["r²SCAN DFPT Γ-point phonons, permittivity and Born charges with their ground state (28 atoms, 3×3×3 k-mesh, further k-points of its own for the field's response): 36 s on 16 vCPUs (AMD EPYC).", "r²SCAN single point with band energies (28 atoms, 3×3×3 k-mesh, bands at 49 k-points): 14 s on 16 vCPUs (AMD EPYC).", "Together these used 13 vCPU-minutes."]}}